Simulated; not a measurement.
{"material": "amorphous Zn₇₄Sn₁₉Ge₇ oxide", "family": "amorphous oxide semiconductors", "design": {"base": "Zn", "second": "Ge", "second_percent": 7, "third": "Sn", "third_percent": 19, "fourth": null, "fourth_percent": 0}, "nominal_atomic_percent": {"Ge": 3.1, "O": 55.75, "Sn": 8.41, "Zn": 32.74}, "method": "One cell of this glass, which learned potentials quenched from the melt and DFT then relaxed. One cell's values scatter about the glass's. Springs kept the hot anions from pairing. So fast a quench leaves more disorder than a real glass has, and the composition may really crystallise or unmix. VASP then calculated the cells in r²SCAN+rVV10 at one k-point, without spin. A cell counts as relaxed if no force is over 0.15 eV/Å. A learned potential proposes how the ions follow a strain or a field, and directions in which it slides are pinned. That can leave one cell's modulus a fifth too high. The moduli are Voigt's averages, an upper bound. Neighbours are counted within 1.32 times the cation's usual distance to its three nearest anions, and their means are over the cations. The mean bond length averages each kind of bond's median. The formation energy is from the elements' crystals and molecules, whose runs had their own cutoff and k-meshes, with no correction. The electrons' responses are plain r²SCAN's. ε∞ is from our DFT code, by perturbation theory on a 3×3×3 mesh, with the cells as VASP had relaxed them. The ions' part of κ is VASP's, with Born charges from a finite field at one k-point. The spectrum is VASP's, of independent electrons on a 3×3×3 mesh, with the empty bands raised by HSE06's shift. Tauc's line is fitted where α is 30,000 to 200,000 per cm, and no gap is given where it ends well below the cells' lowest transitions. The index is at 633 nm, from our DFT code's ε∞, with that spectrum's dispersion.", "check_against_measurements": {"summary": "Against measurements on dense films and bulk glasses of oxides and oxynitrides, this method's mean error, and its root-mean-square error in a change, were: density 1% low and 5% (45 cases); Young's modulus 18% low and 21% (29 cases); index 1% high and 3% (34 cases); dielectric constant κ 3% low and 37% (76 cases); Tauc gap 13% low and 23% (31 cases, and 1 with no value). Over amorphous materials of all sorts, they were 1% high and 2% for 50 bond lengths, and 1% high and 13% for 53 coordination numbers. No formation energy or thermal conductivity was compared. Those cases had ε∞ from VASP's finite field at one k-point, so the index and κ with our DFT code's ε∞ haven't been compared with measurements.", "properties": {"density": {"bar": "met", "least_change_taken_as_resolved": "12%"}, "Young's modulus": {"bar": "missed, with an error in a change of 21% (23% among films), against a bar of 11% and 64% for predicting no change", "least_change_taken_as_resolved": "26%"}, "refractive index": {"bar": "missed, with an error in a change of 4.1% among films, against a bar of 3.5% and 19% for predicting no change", "least_change_taken_as_resolved": "7%"}, "dielectric constant κ": {"bar": "missed, with an error in a change of 37% (45% among films), against a bar of 15% and 90% for predicting no change", "least_change_taken_as_resolved": "57%"}, "mean bond length": {"bar": "missed, with an error in a change of 2.7% among films, against a bar of 2% and 22% for predicting no change", "least_change_taken_as_resolved": "4%"}, "mean coordination number": {"bar": "missed, with an error in a change of 13% (15% among films), against a bar of 10% and 69% for predicting no change", "least_change_taken_as_resolved": "17%"}}}, "atoms_in_the_cell": {"Ge": 3, "O": 54, "Sn": 8, "Zn": 32}, "density_g_per_cm3": 5.723, "youngs_modulus_gpa": 94.085, "mean_coordination": 4.442, "mean_bond_length_angstrom": 1.985, "formation_energy_ev_per_atom": -1.617, "static_dielectric_constant": 14.028, "refractive_index": 2.098, "bulk_modulus_gpa": 97.15, "shear_modulus_gpa": 35.143, "electronic_dielectric_constant": 4.152, "hse06_gap_between_levels_at_gamma_ev": 2.431, "failures": [], "structure_from_the_learned_potential": {"cubic_cell_side_angstrom": 10.649, "positions_angstrom": {"Ge": [[7.335, 2.587, 7.511], [8.483, 5.173, 9.098], [7.135, 5.381, 6.332]], "O": [[9.273, 0.332, 9.88], [2.131, 5.423, 10.116], [1.402, 0.241, 0.194], [10.552, 7.03, 5.69], [5.566, 4.927, 5.316], [7.816, 6.31, 4.934], [3.242, 8.473, 0.125], [0.638, 1.552, 5.887], [6.641, 1.513, 8.808], [3.642, 5.319, 2.454], [5.237, 3.615, 0.035], [3.509, 5.378, 7.903], [4.564, 7.728, 4.782], [6.58, 4.241, 7.894], [2.648, 2.996, 1.449], [3.315, 2.828, 4.698], [1.355, 7.833, 8.609], [7.884, 4.377, 2.451], [6.497, 8.946, 9.902], [8.121, 3.726, 6.114], [3.914, 8.053, 7.651], [4.068, 0.459, 9.236], [5.728, 0.374, 0.847], [9.11, 9.749, 5.553], [8.543, 1.416, 4.052], [2.91, 2.614, 7.9], [8.516, 6.0, 7.53], [0.617, 0.166, 3.103], [1.153, 10.504, 8.1], [7.443, 5.619, 10.413], [3.728, 0.165, 6.234], [0.815, 2.701, 9.555], [4.947, 6.517, 9.877], [6.08, 6.667, 7.104], [3.159, 0.352, 2.542], [10.477, 2.556, 1.579], [8.671, 8.654, 3.071], [6.012, 10.257, 3.926], [1.614, 9.252, 5.541], [8.753, 3.427, 8.991], [0.554, 5.018, 7.384], [9.499, 8.705, 8.263], [9.98, 6.012, 9.585], [6.412, 9.787, 6.89], [6.141, 1.906, 6.243], [2.478, 5.914, 5.236], [10.506, 3.857, 4.363], [8.653, 1.394, 7.0], [5.668, 2.573, 3.021], [6.016, 7.207, 2.241], [0.389, 5.595, 2.018], [7.906, 2.172, 0.717], [2.386, 8.197, 2.988], [0.112, 8.539, 0.577]], "Sn": [[4.261, 6.39, 6.241], [1.534, 1.426, 1.856], [9.608, 2.457, 5.455], [9.699, 2.24, 10.393], [3.124, 7.067, 9.344], [1.87, 4.14, 8.567], [10.418, 6.928, 7.742], [0.145, 9.626, 9.589]], "Zn": [[6.806, 8.788, 3.018], [6.951, 5.819, 3.313], [2.309, 10.095, 3.986], [1.548, 7.567, 4.606], [7.591, 2.366, 2.667], [2.229, 1.187, 9.168], [9.843, 4.234, 2.571], [2.631, 9.459, 7.231], [7.048, 3.956, 0.684], [2.003, 4.839, 1.329], [9.505, 10.308, 3.495], [8.309, 9.973, 7.393], [7.212, 0.447, 5.272], [5.025, 0.743, 2.63], [7.329, 0.187, 10.328], [2.967, 4.482, 4.02], [0.596, 5.164, 5.459], [5.22, 2.997, 4.944], [1.847, 9.048, 1.356], [5.141, 0.647, 7.563], [4.657, 9.706, 10.516], [5.976, 8.28, 8.153], [8.967, 7.869, 4.848], [2.567, 1.828, 6.115], [5.159, 4.802, 9.086], [0.186, 10.359, 6.273], [4.91, 9.498, 5.393], [4.464, 3.588, 1.853], [6.347, 7.257, 0.29], [10.485, 6.708, 0.658], [5.133, 1.802, 10.161], [4.069, 7.196, 2.893]]}}, "structure_relaxed_by_dft": {"cubic_cell_side_angstrom": 10.616, "positions_angstrom": {"Ge": [[7.317, 2.576, 7.491], [8.474, 5.167, 9.091], [7.137, 5.366, 6.306]], "O": [[9.246, 0.323, 9.825], [2.141, 5.396, 10.087], [1.395, 0.246, 0.204], [10.515, 7.009, 5.665], [5.576, 4.927, 5.213], [7.811, 6.29, 4.909], [3.228, 8.424, 0.151], [0.652, 1.55, 5.903], [6.614, 1.493, 8.782], [3.632, 5.313, 2.426], [5.216, 3.6, 0.013], [3.487, 5.364, 7.855], [4.543, 7.712, 4.746], [6.541, 4.224, 7.837], [2.642, 2.997, 1.411], [3.305, 2.811, 4.667], [1.345, 7.81, 8.602], [7.823, 4.368, 2.467], [6.493, 8.908, 9.875], [8.121, 3.72, 6.095], [3.895, 8.029, 7.622], [4.045, 0.428, 9.21], [5.719, 0.353, 0.859], [9.057, 9.727, 5.536], [8.534, 1.42, 4.039], [2.946, 2.615, 7.89], [8.483, 5.999, 7.524], [0.621, 0.201, 3.124], [1.154, 10.471, 8.075], [7.441, 5.609, 10.412], [3.727, 0.171, 6.2], [0.797, 2.683, 9.489], [4.956, 6.504, 9.812], [6.053, 6.641, 7.055], [3.154, 0.355, 2.536], [10.449, 2.577, 1.56], [8.659, 8.632, 3.025], [6.017, 10.222, 3.908], [1.604, 9.221, 5.536], [8.709, 3.416, 8.962], [0.543, 4.994, 7.356], [9.467, 8.67, 8.241], [9.978, 5.986, 9.572], [6.392, 9.743, 6.881], [6.139, 1.889, 6.208], [2.465, 5.891, 5.209], [10.508, 3.823, 4.327], [8.647, 1.388, 6.998], [5.648, 2.58, 2.994], [5.974, 7.168, 2.24], [0.383, 5.606, 2.06], [7.882, 2.154, 0.719], [2.358, 8.188, 2.974], [0.079, 8.536, 0.599]], "Sn": [[4.238, 6.375, 6.198], [1.532, 1.442, 1.86], [9.595, 2.451, 5.443], [9.663, 2.224, 10.352], [3.118, 7.043, 9.317], [1.867, 4.125, 8.538], [10.388, 6.906, 7.713], [0.154, 9.583, 9.558]], "Zn": [[6.787, 8.744, 2.984], [6.776, 5.723, 3.39], [2.309, 10.077, 3.994], [1.522, 7.544, 4.574], [7.57, 2.357, 2.67], [2.225, 1.189, 9.141], [9.774, 4.246, 2.57], [2.634, 9.443, 7.208], [7.019, 3.94, 0.692], [1.975, 4.836, 1.334], [9.481, 10.279, 3.467], [8.277, 9.963, 7.408], [7.228, 0.413, 5.254], [5.014, 0.751, 2.638], [7.316, 0.156, 10.307], [2.956, 4.465, 3.988], [0.585, 5.146, 5.429], [5.214, 2.974, 4.917], [1.829, 9.062, 1.36], [5.128, 0.644, 7.547], [4.642, 9.656, 10.5], [5.955, 8.227, 8.141], [8.922, 7.854, 4.816], [2.575, 1.828, 6.105], [5.128, 4.77, 9.035], [0.172, 10.322, 6.262], [4.924, 9.465, 5.381], [4.452, 3.595, 1.827], [6.339, 7.223, 0.308], [10.42, 6.707, 0.696], [5.121, 1.776, 10.143], [4.037, 7.205, 2.843]]}}, "run_times": ["r²SCAN response to a field in our DFT code, 4 runs (97 to 102 atoms): 28 to 31 s each on one H100."]}